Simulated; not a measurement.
{"formula": "CuPtGaO4", "space_group": "Imma", "property": "phonon spectrum", "method": {"name": "harmonic phonons by finite displacements in r²SCAN", "program": "The DFT code for the forces and phonopy 4.13 for the interpolation, with our own scripts for the force constants and sums", "known_error": "In our tests of r²SCAN on insulators without moments, the highest optical frequency at Γ, without any longitudinal shift, was typically 1.3% from the measured one (91 crystals) and the entropy at 298 K 1.2% (62), with nine in ten within about 6 and 4%, but one soft polar mode was 30% too low."}, "notes": ["The force constants are from frozen waves at 5 distinct wavevectors, on a superlattice that is at least 11 Å across.", "The LO–TO splitting is from Born charges and ε∞ found by perturbation theory with r²SCAN.", "The sums over the modes are given whether or not the crystal survives to each temperature, and leave out anharmonicity and thermal expansion.", "An instability between the calculated wavevectors could be missed, as could a weak one to a uniform strain.", "The Debye temperature is that of a Debye spectrum with the same mean frequency, and can lie far from the usual one, which rests on the sound waves.", "The dispersion's lines are in the reciprocal axes of the conventional cell, and run from Γ up to the wave that doubles the primitive cell. A point with * is interpolated, which is least sure for the lowest branches, and can make a real mode imaginary. At ζ = 0 the longitudinal modes have their shift for that direction.", "Wavevectors q are in the reciprocal axes of the conventional cell.", "The values leave out spin–orbit coupling.", "The remaining notes are on the crystal's structure and ground state.", "r²SCAN binds monovalent Cu in oxides too weakly against divalent Cu and the metal, by about 0.1 eV for each Cu atom in our test against measurement. So it makes Cu₂O unstable against CuO and Cu, though the real one is stable.", "r²SCAN puts Cu's and Ag's filled d levels too high, so such a compound's gap is typically 0.8 to 1.5 eV too narrow, and can close."], "structure": {"cell": {"a": 5.892, "b": 6.158, "c": 8.517}, "sites": [["Cu", "4e", 0, 0.25, 0.6358], ["Pt", "4a", 0, 0, 0], ["Ga", "4c", 0.25, 0.25, 0.25], ["O", "8h", 0, 0.033, 0.239], ["O", "8i", 0.2281, 0.25, 0.0141]], "relaxed_in": "r²SCAN", "starting_structure": "a calculated one from the Alexandria database"}, "values": {"has_imaginary_modes": false, "highest_frequency_cm-1": 609, "optical_frequencies_at_gamma_cm-1": [103, 113, 113, 119, 119, 121, 130, 134, 136, 201, 209, 251, 252, 260, 325, 340, 364, 387, 389, 417, 419, 444, 482, 487, 487, 493, 496, 499, 521, 523, 526, 531, 539, 545, 546, 563, 577, 583, 609], "frequencies_at_zone_boundary_cm-1": {"q = (1/2, 0, 1/2)": [63, 65, 98, 99, 107, 108, 117, 120, 128, 147, 178, 194, 195, 195, 231, 237, 262, 301, 378, 408, 412, 418, 419, 422, 461, 473, 475, 482, 487, 492, 498, 503, 516, 517, 519, 535, 553, 554, 555, 578, 597, 606], "q = (0, 1/2, 1/2)": [64, 72, 97, 99, 110, 110, 119, 125, 126, 144, 154, 162, 179, 195, 210, 242, 251, 331, 358, 384, 400, 408, 427, 441, 465, 466, 487, 499, 501, 506, 513, 516, 521, 521, 528, 535, 547, 547, 577, 578, 586, 597], "q = (0, 0, 1)": [80, 85, 97, 97, 106, 114, 116, 128, 145, 153, 170, 172, 183, 212, 216, 222, 257, 326, 378, 382, 395, 440, 442, 445, 445, 450, 460, 463, 480, 482, 492, 513, 522, 531, 533, 551, 551, 560, 565, 573, 579, 596], "q = (1/2, 1/2, 0)": [82, 82, 100, 100, 113, 113, 121, 121, 152, 152, 167, 167, 195, 195, 215, 215, 280, 280, 380, 380, 438, 438, 444, 444, 451, 451, 491, 491, 493, 493, 522, 522, 525, 525, 537, 537, 545, 545, 560, 560, 579, 579]}, "dispersion_cm-1": {"(ζ, 0, 0)": {"ζ = 0": [0, 0, 0, 103, 113, 116, 119, 119, 121, 130, 136, 136, 201, 209, 252, 258, 260, 325, 340, 364, 387, 389, 419, 424, 444, 482, 487, 487, 493, 496, 521, 523, 526, 531, 538, 539, 545, 546, 564, 577, 583, 609], "ζ = 1/2*": [64, 73, 97, 98, 102, 111, 121, 128, 130, 141, 159, 192, 199, 205, 228, 231, 278, 294, 374, 402, 408, 417, 421, 442, 459, 469, 473, 473, 476, 494, 503, 507, 511, 518, 533, 537, 546, 551, 563, 579, 597, 598], "ζ = 1": [80, 85, 97, 97, 106, 114, 116, 128, 145, 153, 170, 172, 183, 212, 216, 222, 257, 326, 378, 382, 395, 440, 442, 445, 445, 450, 460, 463, 480, 482, 492, 513, 522, 531, 533, 551, 551, 560, 565, 573, 579, 596]}, "(0, ζ, 0)": {"ζ = 0": [0, 0, 0, 103, 113, 113, 119, 121, 125, 132, 134, 136, 201, 209, 251, 252, 260, 325, 340, 364, 387, 389, 417, 441, 444, 482, 487, 487, 493, 496, 499, 521, 523, 531, 539, 542, 545, 563, 577, 583, 598, 609], "ζ = 1/2*": [72, 79, 90, 105, 115, 117, 118, 129, 131, 135, 148, 155, 168, 185, 238, 240, 242, 331, 350, 392, 400, 411, 428, 443, 465, 466, 482, 485, 499, 506, 509, 513, 519, 525, 536, 542, 550, 561, 574, 580, 582, 586], "ζ = 1": [80, 85, 97, 97, 106, 114, 116, 128, 145, 153, 170, 172, 183, 212, 216, 222, 257, 326, 378, 382, 395, 440, 442, 445, 445, 450, 460, 463, 480, 482, 492, 513, 522, 531, 533, 551, 551, 560, 565, 573, 579, 596]}, "(0, 0, ζ)": {"ζ = 0": [0, 0, 0, 103, 113, 113, 119, 120, 121, 130, 134, 136, 201, 214, 251, 252, 260, 325, 353, 364, 387, 389, 417, 419, 444, 487, 487, 491, 493, 496, 499, 523, 526, 531, 539, 545, 546, 555, 563, 582, 583, 609], "ζ = 1/2*": [50, 57, 99, 102, 109, 111, 120, 121, 123, 129, 146, 152, 192, 214, 237, 240, 261, 339, 350, 378, 396, 416, 420, 431, 445, 458, 478, 486, 494, 495, 496, 503, 517, 529, 539, 548, 556, 562, 564, 572, 590, 601], "ζ = 1": [80, 85, 97, 97, 106, 114, 116, 128, 145, 153, 170, 172, 183, 212, 216, 222, 257, 326, 378, 382, 395, 440, 442, 445, 445, 450, 460, 463, 480, 482, 492, 513, 522, 531, 533, 551, 551, 560, 565, 573, 579, 596]}}, "density_of_states": {"bin_width_cm-1": 40, "percent_of_modes": [0, 3, 13, 11, 5, 5, 3, 1, 2, 5, 8, 8, 13, 14, 9, 0]}, "mean_frequency_cm-1": 350, "mean_frequency_by_element_cm-1": {"Cu": 115, "Pt": 198, "Ga": 232, "O": 477}, "debye_temperature_of_the_mean_frequency_K": 672, "widest_gap_cm-1": 0, "zero_point_energy_meV_per_atom": 65.1, "vibrational_free_energy_meV_per_atom": {"50 K": 65, "100 K": 63, "200 K": 54, "298 K": 37, "600 K": -51, "1000 K": -223}, "vibrational_entropy_J_per_K_mol_atoms": {"50 K": 1.5, "100 K": 5.3, "200 K": 13.0, "298 K": 19.9, "600 K": 34.9, "1000 K": 47.1}, "isochoric_heat_capacity_J_per_K_mol_atoms": {"50 K": 3.4, "100 K": 7.8, "200 K": 15.0, "298 K": 19.2, "600 K": 23.2, "1000 K": 24.3}, "isochoric_specific_heat_at_298_K_J_per_g_K": 0.342, "mean_on_site_force_constant_N_per_m": {"Cu": 55, "Pt": 649, "Ga": 262, "O": 223}, "rms_displacement_along_one_axis_at_298_K_Å": {"Cu": 0.105, "Pt": 0.053, "Ga": 0.065, "O": 0.07}, "rms_displacement_along_one_axis_at_0_K_Å": {"Cu": 0.05, "Pt": 0.025, "Ga": 0.036, "O": 0.05}, "rms_displacement_by_axis_at_298_K_Å": {"Cu": {"a": 0.111, "b": 0.098, "c": 0.104}, "Pt": {"a": 0.056, "b": 0.05, "c": 0.053}, "Ga": {"a": 0.062, "b": 0.069, "c": 0.065}, "O": {"a": 0.07, "b": 0.069, "c": 0.07}}}, "ground_state": {"method": "r²SCAN", "program": "dft", "energy_above_hull_meV_per_atom": 76, "magnetic_order": "none"}, "notes_on_the_results": {"notes": ["The optical frequencies at Γ are without the shift of the longitudinal modes, which takes none above the highest.", "The zone's boundary is listed only where a wave doubles the cell. The softest mode there has 55% of its kinetic energy on Pt, 23% on Cu and 12% on O. Cu moves furthest.", "The spectrum has no gap wider than 6 cm⁻¹."]}, "run_times": {"this_property": ["r²SCAN single point (14 atoms, 384 k-points): 24 s on 4 vCPUs (AMD EPYC).", "r²SCAN single point, 64 runs: from 19 s (14 atoms, 384 k-points) to 66 s (28 atoms, 192 k-points) on 16 vCPUs, summing to 43 min.", "r²SCAN DFPT permittivity and Born charges with their ground state (14 atoms, 288 k-points, further k-points of its own for the field's response): 39 s on 16 vCPUs (AMD EPYC).", "phonopy, phonon spectrum and thermal properties from given force constants (14 atoms): 5 s on 4 vCPUs (AMD EPYC).", "phonopy, phonon density of states from given force constants (14 atoms): 3 s on 4 vCPUs (AMD EPYC).", "phonopy, phonon dispersion from given force constants (14 atoms): 2 s on 4 vCPUs (AMD EPYC).", "Together these used 12 vCPU-hours."]}}